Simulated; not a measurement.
{"formula": "C26H28N6O4S2", "space_group": "P-1", "property": "spin–orbit splittings at the band edges", "method": {"name": "r²SCAN with spin–orbit coupling", "program": "dft", "known_error": "In our tests on 11 semiconductors with no atom heavier than tellurium, r²SCAN's split-off energies were typically 5% under the measured ones (in Carrier and Wei, arXiv:cond-mat/0403409), while its gaps are usually too narrow, and its spin splittings have had only one test against measurement (Sakano et al., arXiv:1205.3005)."}, "notes": ["The bands, and so the gap, were made self-consistent with spin–orbit coupling, with no atom moved.", "The crystal has an inversion, which with time reversal keeps every level twofold, so no band's spins are split.", "Coordinates of k are in the reciprocal axes of the conventional cell.", "The remaining notes are on the crystal's structure and ground state.", "In a crystal of molecules, the gap in r²SCAN+rVV10 was typically 35 to 45% narrower than by G₀W₀ in our tests."], "values": {"r²SCAN_gap_without_the_coupling_eV": 2.88, "r²SCAN_gap_with_the_coupling_eV": 2.88, "valence_top_at": "zone-boundary point k = (0.5, 0, 0)", "conduction_bottom_at": "near k = (0.08, 0.37, −0.46)", "valence_spin_splitting_meV": 0, "valence_spin_splitting_coefficient_α_eV_Å": 0, "conduction_spin_splitting_meV": 0, "conduction_spin_splitting_coefficient_α_eV_Å": 0}, "structure": {"cell": {"a": 7.28, "b": 8.85, "c": 10.057, "alpha": 89.62, "beta": 73.5, "gamma": 78.5}, "sites": [["C", "2i", 0.0114, 0.4761, 0.0684], ["C", "2i", 0.056, 0.4043, 0.3236], ["C", "2i", 0.1168, 0.6102, 0.7036], ["C", "2i", 0.1395, 0.5741, 0.8335], ["C", "2i", 0.175, 0.0507, 0.1122], ["C", "2i", 0.2013, 0.4483, 0.2175], ["C", "2i", 0.2042, 0.1975, 0.6703], ["C", "2i", 0.2147, 0.0521, 0.482], ["C", "2i", 0.2745, 0.6545, 0.5879], ["C", "2i", 0.3619, 0.2594, 0.5974], ["C", "2i", 0.3711, 0.1073, 0.3992], ["C", "2i", 0.3956, 0.7759, 0.1434], ["C", "2i", 0.4485, 0.2138, 0.4572], ["H", "2i", 0.0761, 0.3818, 0.4249], ["H", "2i", 0.0847, 0.051, 0.2195], ["H", "2i", 0.0898, 0.1187, 0.051], ["H", "2i", 0.134, 0.2326, 0.7794], ["H", "2i", 0.1547, 0.9682, 0.4379], ["H", "2i", 0.2723, 0.5797, 0.8598], ["H", "2i", 0.3087, 0.0927, 0.1047], ["H", "2i", 0.3079, 0.7687, 0.2504], ["H", "2i", 0.3392, 0.4567, 0.2352], ["H", "2i", 0.3575, 0.7696, 0.7314], ["H", "2i", 0.4167, 0.34, 0.6479], ["H", "2i", 0.4352, 0.0686, 0.2912], ["H", "2i", 0.4684, 0.6607, 0.0969], ["H", "2i", 0.5023, 0.8484, 0.1378], ["O", "2i", 0.2886, 0.6213, 0.4668], ["O", "2i", 0.3655, 0.8566, 0.8956], ["N", "2i", 0.1289, 0.0953, 0.6164], ["N", "2i", 0.1813, 0.4843, 0.0929], ["N", "2i", 0.3947, 0.7322, 0.629], ["S", "2i", 0.2357, 0.8555, 0.0428]], "relaxed_in": "r²SCAN+rVV10", "starting_structure": "a measured one from the Crystallography Open Database"}, "ground_state": {"method": "r²SCAN+rVV10", "program": "dft", "energy_above_hull_meV_per_atom": 217, "magnetic_order": "none"}, "notes_on_the_results": {"notes": ["Without the coupling, neither edge is a threefold level that lies clear of the other bands, so no split-off energy is given."]}, "run_times": {"this_property": ["r²SCAN single point, 2 runs (66 atoms): 12 s (18 k-points) and 12 s (75 k-points) on 16 vCPUs.", "r²SCAN single point with band energies, 2 runs (66 atoms, 18 k-points): 17 s (bands at 97 k-points) and 24 s (bands at 96 k-points) on 16 vCPUs (AMD EPYC).", "r²SCAN+SOC single point with band energies (66 atoms, 18 k-points, with a search for the band edges over many further k-points): 73 s on 16 vCPUs (Intel Xeon).", "Together these used 37 vCPU-minutes."]}}